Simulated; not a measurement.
{"formula": "GdBiO4", "space_group": "C2/c", "property": "surface energy and band edges", "of": {"face": "(0 2 1)", "termination": "half a plane of O, with O at 1.26 Å, half a plane of O at 1.45 Å and O at 1.99 Å beneath it as cut"}, "method": {"name": "r²SCAN on a slab, with HSE06 for the band edges that are marked so", "program": "dft", "known_error": "Magnets with a gap are untested, and on ten faces of other crystals ionisation energies were on average 0.8 eV too low in r²SCAN and 0.4 eV off in HSE06, and up to 1.7 and 1.1 too low."}, "notes": ["The slab was started in the crystal's magnetic order, and no other was tried at the face.", "The band edges are the crystal's own, and leave out the face's states in the gap.", "The moments are sizes, for each element's outermost atoms, however deep those lie. Each is within a sphere whose radius is about 0.4 of its atom's shortest bond, so a change in that bond at the face changes the value by that alone.", "The cut isn't flat, but goes round some atoms.", "The cut breaks 12.0 Bi–O (2.10 to 2.34 Å) and 8.0 Gd–O (2.36 to 2.58 Å) bonds per nm², for the two new faces together.", "The slab's atoms weren't shaken in DFT, so any distortion that orders the orbitals at the face may have been missed. In our tests with a U on six faces whose ions have a choice of orbitals, shaking lowered two surface energies, by 12 and 23%.", "The slab is bare and stoichiometric. A learned potential (PET-OMat, with Tb for Gd) chose its cut and starting positions, from which r²SCAN relaxed it, with its middle held. A reconstruction may have been missed.", "The remaining notes are on the crystal's structure and ground state.", "The gap in r²SCAN is typically 20 to 30% too narrow, by our tests.", "r²SCAN can choose the wrong magnetic order, or give one to a crystal that really has none."], "caution": "Some of these results are doubtful; see the notes after them.", "values": {"surface_energy_J_per_m2": 0.82, "ionisation_energy_eV": 6.52, "electron_affinity_eV": 5.33, "ionisation_energy_hse06_eV": 7.38, "electron_affinity_hse06_eV": 5.17, "gap_at_face_eV": 0.65, "filled_surface_states_above_valence_top_eV": 0.54, "tensile_surface_stress_averaged_over_directions_N_per_m": 1.0, "outer_atoms_move_out_from_slab_middle_A": {"O": -1.1}, "moment_within_spheres_of_topmost_atoms_μB": {"Gd": 6.85}, "their_moment_within_spheres_in_the_crystal_μB": {"Gd": 6.87}}, "structure": {"cell": {"a": 7.266, "b": 11.217, "c": 5.268, "beta": 130.63}, "sites": [["Gd", "4e", 0, 0.1359, 0.25], ["Bi", "4e", 0, 0.6015, 0.25], ["O", "8f", 0.1711, 0.2831, 0.6674], ["O", "8f", 0.2429, 0.4719, 0.2311]], "relaxed_in": "r²SCAN", "starting_structure": "a guess, made by putting other elements into another crystal's structure, and relaxing or resizing it with learned potentials", "slab": {"atoms": 72, "thickness_A": 19.5, "surface_cell": {"a": 6.89, "b": 7.27, "gamma": 91.7}}}, "ground_state": {"method": "r²SCAN", "program": "dft", "energy_above_hull_meV_per_atom": 6, "magnetic_order": "antiferromagnetic"}, "notes_on_the_results": {"notes": ["Relaxing forms new O–O bonds of 1.42 Å.", "It moves O atoms by up to 2.6 Å, so the values are of a face that has rearranged, and may no longer end as it was cut.", "The values leave out spin–orbit coupling, which takes the crystal's gap from 1.19 to 1.22 eV, and can move both band edges.", "The remaining notes are on the crystal's structure and ground state.", "The crystal lies 6 meV per atom above another structure of this formula, one built by analogy with a form of PrBiO₄, in space group P2_1/c."]}, "run_times": {"this_property": ["The learned potential PET-OMat, first guess at the structure, which DFT may not use (12 atoms): 8 s on 4 vCPUs (AMD EPYC).", "The learned potential PET-OMat, screening and relaxations of candidate slabs, 3 runs (at most 96 atoms): from 40 s (1 face) to 7.9 min (13 faces) on 16 vCPUs, summing to 10 min.", "r²SCAN relaxation in a fixed cell, 6 runs (spin-polarised, cell with vacuum): from 29 s (24 atoms, 12 k-points, 7 steps) to 2.8 min (72 atoms, 9 k-points, 9 steps) on 16 vCPUs (AMD EPYC), summing to 10 min.", "r²SCAN single point, 13 runs (spin-polarised): from 18 s (12 atoms, 210 k-points) to 9.1 min (60 atoms, 99 k-points, cell with vacuum) on 16 vCPUs (AMD EPYC), summing to 23 min.", "r²SCAN single point, 4 runs (spin-polarised): from 24 s (12 atoms, 60 k-points) to 46 s (24 atoms, 9 k-points, cell with vacuum) on 4 vCPUs (AMD EPYC), summing to 2.1 min.", "r²SCAN single point with band energies, 3 runs (spin-polarised, cell with vacuum): from 86 s (36 atoms, 16 k-points, bands at 38 k-points) to 5.3 min (72 atoms, 20 k-points, bands at 20 k-points) on 16 vCPUs (AMD EPYC), summing to 10 min.", "r²SCAN single point with band energies (12 atoms, 45 k-points, bands at 1 k-point, spin-polarised): 16 s on 4 vCPUs (AMD EPYC).", "HSE06 single point with band energies (12 atoms, 45 k-points, bands at 2 k-points, spin-polarised): 32 s on 16 vCPUs (AMD EPYC).", "HSE06 single point, 3 runs (spin-polarised, cell with vacuum): from 65 s (24 atoms, 9 k-points) to 4.5 min (48 atoms, 9 k-points) on 16 vCPUs (AMD EPYC), summing to 8.5 min.", "Together these used 17 vCPU-hours.", "These runs were for 4 cuts of its faces together."]}}